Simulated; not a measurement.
{"formula": "AgPdInO4", "space_group": "Imma", "property": "refractive index and optical absorption", "method": {"name": "r²SCAN by independent particles, moved to HSE06's gap, without excitons, local fields, phonons or spin–orbit coupling", "program": "dft", "known_error": "In our tests on 54 crystals with direct gaps over 1.2 eV, it missed the refractive index measured below the gap by 3% on average, while Abbe numbers were about a quarter too high, and absorption near the edge was often only half the measured."}, "notes": ["The onsets share the error of HSE06's gap. We have no test on such crystals, and in our tests on nine compounds of Pd, Pt or Ir without moments, none an oxide, fluoride or chloride, HSE06 missed the measured gap by 0.3 eV on average, either way.", "Coordinates of k are in the reciprocal axes of the conventional cell.", "The remaining notes are on the crystal's structure and ground state.", "r²SCAN puts Cu's and Ag's filled d levels too high, so such a compound's gap is typically 0.8 to 1.5 eV too narrow, and can close."], "caution": "Some of these results are doubtful; see the notes after them.", "structure": {"cell": {"a": 6.193, "b": 6.57, "c": 9.075}, "sites": [["Ag", "4e", 0, 0.25, 0.6389], ["Pd", "4c", 0.25, 0.25, 0.25], ["In", "4a", 0, 0, 0], ["O", "8h", 0, 0.0499, 0.242], ["O", "8i", 0.2257, 0.25, 0.027]], "relaxed_in": "r²SCAN", "starting_structure": "a calculated one from the Alexandria database"}, "values": {"refractive_index_at_long_wavelengths": 2.71, "electronic_permittivity": 7.37, "refractive_index_at_589_nm": 3.61, "refractive_index_at_589_nm_by_polarisation": {"along a": 3.43, "along b": 3.88, "along c": 3.52}, "birefringence_at_long_wavelengths": 0.035, "birefringence_at_589_nm": 0.456, "abbe_number": null, "onset_of_direct_absorption_at_1_per_μm_eV": 1.99, "onset_above_band_gap_eV": 0.66, "onset_of_direct_absorption_at_10_per_μm_eV": 2.17, "direct_absorption_at_589_nm_per_μm": 7.2, "efficiency_of_an_ideal_solar_cell_0.5_μm_thick_by_direct_absorption_percent": 14.5}, "ground_state": {"method": "r²SCAN", "program": "dft", "energy_above_hull_meV_per_atom": 74, "magnetic_order": "none"}, "notes_on_the_results": {"notes": ["Every transition is moved up by 0.93 eV, which makes the least direct gap 1.54 eV, as in HSE06. The band gap in HSE06 is 1.33 eV, and without phonons nothing is absorbed between the two.", "The transition across r²SCAN's least direct gap, at a point near k = (0, 0, 0.92), is forbidden or nearly so: its Kane energy 2|p|²/m is under 0.01 eV. The first transition at that point whose mean Kane energy is 1 eV or more lies 2.59 eV higher.", "Direct absorption that is under 1 per μm, but can still matter in a thick piece, begins at the least direct gap of 1.54 eV.", "The polarisations' onsets lie close together: their spread, from where one reaches 1 per μm to where all do, is 0.07 eV.", "Up to 9 eV, the mean ε₂, smoothed, has peaks of 8.7 at 2.8 eV, 6.2 at 4.4 eV and 5.6 at 5.5 eV.", "Light of 589 nm lies above the direct gap, so the index there is the real part of a complex one, which we haven't tested and which can change fast with the wavelength. The mean index rises by 0.1164 from 656 to 486 nm, for an Abbe number of 22.4, which doesn't count, since the crystal absorbs at or near those wavelengths.", "Sunlight (AM1.5G) offers 35.2 mA/cm² above the band gap of 1.33 eV, of which a film 500 nm thick on a mirror, with no reflection at its front, absorbs 15.6 by direct transitions. With only the radiative loss of a perfect absorber with that gap, a film's efficiency would be 14.5%. That is as uncertain as the absorption near the edge.", "The shift exceeds the gap that it corrects, so the strength of the absorption near the edge is uncertain."]}, "run_times": {"this_property": ["HSE06 single point with band energies (14 atoms, 75 k-points, bands at 8 k-points): 38 s on 16 vCPUs (AMD EPYC).", "r²SCAN single point with independent-particle optics, 2 runs (14 atoms, 192 k-points): 27 s (1 k-point for the optics, 29 empty bands) and 6.0 min (51 empty bands) on 4 vCPUs (AMD EPYC).", "Together these used 36 vCPU-minutes."]}}